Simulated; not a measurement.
{"subject": "A step of wet etching: the Zr–N bond of ZrF₃–NHZr(OH)₃, attacked in water by H₃O⁺ (hydrolysis), with 3 further water molecules", "context": "The cluster is a free molecule that stands for one site of the oxidised surface of a nitride of Zr, with no lattice to hold it. A metal starts with at most four neighbours here, fewer than it has in many solids, and so may react far more easily than its film. Its levels include its uptake of water, which is taken to be fast, so they aren't like for like with a nonmetal's. It can take up only the case's own few waters, which it shares with any second metal, so it may still have too few. The etchant is met in acid baths. Clusters and etchants are crossed systematically, so this needn't be a workable etch, and one step's rate isn't a film's etch rate.", "cluster_smiles": "[OH][Zr]([OH])([OH])[NH:2][Zr:1]([F])([F])[F]", "etchant_smiles": "[OH3+:3]", "numbered_atoms": "1 is the centre, 2 leaves it, and 3 or an atom like it attacks. Protons on N, O, S and halogens are free to move, so the names are of the starting forms.", "total_charge": 1, "method": {"search": "A learned potential (OrbMol-v2), with a correction for the solvent that we fitted to DFT, searched at random for the complexes, intermediates and saddles, with protons passing directly or by way of the other molecules. It kept only paths on which the named etchant breaks the named bond, though a water may bind the centre too, and which leave the cluster's other bonds whole. So an attack by another of the molecules, on another bond or on a capping group may be faster. It also left out structures with a further bridge to a metal, which can be much lower. Most of that search ran on a quicker network that we taught to copy the potential, which then refined the lowest. A second search tried more of the waters on each metal, and other ways of sharing them and their protons, at the minima and saddles of the likelier paths, and a third did so again at those that then seemed to decide the barrier. DFT converged those that seemed clearly lower, and ωB97M-V chose among them. B3LYP-D4 binds each of a metal's ligands about 10 kJ/mol more weakly than ωB97M-V. That, and its liking for H₃O⁺, were then allowed for in choosing those forms, the paths and the side wells. All structures are closed shells, so no path by way of radicals, or of the solid's own electrons and holes, was searched.", "structures_and_vibrations": "B3LYP-D4 in PySCF, in a C-PCM continuum of water with SMD's radii (but at least 2 Å for metals), then converged the lowest candidates, followed each saddle downhill to both its ends by relaxations in short steps, and gave the vibrations, by differences of its forces. Its basis is def2-SVP on H to F, and def2-TZVP on heavier atoms without the main groups' f functions, with diffuse functions on N, chalcogens and halogens. Every structure, vibration and energy here is from DFT or beyond. ", "energies": "Final energies are single points by PySCF, in the def2-TZVPD basis with density fitting, in SMD's continuum of water at 25 °C, with SMD18's radii for Br and I and at least 2 Å for each metal. Elements past Kr have def2's scalar-relativistic core potentials, and there is no other relativity, no spin–orbit coupling and no counterpoise correction. The second continuum is C-PCM, with 1.2 times the van der Waals radii (1.32 Å for H, and at least 2.4 Å for metals) and no surface tensions. The values in a vacuum are on the same structures. There most ions with two or more negative charges don't bind their last electrons, which only the basis holds in. CCSD(T) is a composite estimate of its basis limit in a vacuum, with ωB97M-V's solvation energy added: Hartree–Fock in quadruple zeta, MP2's correlation extrapolated from triple and quadruple zeta (both by PySCF), and Psi4's DLPNO-CCSD(T) less its local MP2 in triple zeta, with its normal cut-offs, but for a tight one on pairs and looser ones on triples. The bases are jun-cc-pV(n+d)Z for H, B to F and Al to Cl, cc-pwCVnZ for the d block, and aug-cc-pwCVnZ less its highest diffuse shell for the heavier p block, with core potentials from Cu on. The d block's outer cores and the heavier p block's d shells are correlated, and other cores are frozen. On 14 small reactions of ours, the local approximation was 0.014 eV (0.6% of their mean size) from canonical CCSD(T) on average, and at most 0.04 eV (3%), and bound every complex a little too weakly.", "charges_and_bond_orders": "Charges, Wiberg's bond orders (both in intrinsic atomic orbitals) and frontier levels are ωB97M-V's in SMD. Atoms are numbered by their lines in that point's own structure, and angles are in degrees.", "free_energies": "A free energy adds to each method's energy the zero-point and thermal terms of a rigid rotor and harmonic oscillator, with Grimme's free-rotor entropy for soft modes, at 1 mol/L. Each state is the lowest arrangement that was found for it, with no symmetry number or entropy of conformers, so values are for one bond. Changes of conformer and of hydrogen bonds, the moves of protons away from an intermediate's centre or within the reactants' and products' complexes, and a metal's uptake of water are all taken to be fast.", "barriers_and_rates": "The barrier is the largest rise in free energy along the path, from the separate reactants, their complex, or any intermediate that is reached before that rise's top. B3LYP-D4, with estimated thermal terms, judges which minima off the path are so reached. But where such a minimum seemed deep enough to raise the barrier, and its way in lay within about 30 kJ/mol of that top, ωB97M-V at 25 °C settles it for all methods. Every method's barrier is along the path that is lowest by ωB97M-V, which needn't be its own lowest. Rates are Eyring's, with no tunnelling or recrossing. The continuum is that of pure water at 25 °C at every temperature, which is a rough stand-in for a hot or concentrated bath, and its own entropy is counted in the energy. Bringing molecules together costs a gas's entropy here, so a barrier from the separate reactants probably grows too fast with temperature, by roughly 15 kJ/mol in 100 K, and these rates give no reliable activation energy."}, "known_errors": "These calculations missed their check against measurements, in every method. On 31 measured rates of molecules in water, ωB97M-V's barriers are 13 kJ/mol (17%) off on average, which is over a hundredfold in rate. It orders 49 of 53 clearly different pairs of molecules' rates rightly, but its differences are about as far off as the measured ones are large. Against 19 etch rates of Si, Ge and their compounds, each taken as one site's barrier, it's 27 kJ/mol (30%) off, and orders only 16 of 21 clear pairs rightly, so it doesn't predict selectivities. Its 22 activation energies are 30 kJ/mol (51%) too low on average. No molecule tested an oxidation, fluoride's attack on Si, or any bond of Si or Ge but Si–O, and nothing tested HfO₂, ZrO₂, a low-k film or any III–V compound but AlN. For metals, ωB97M-V's barriers are 15 kJ/mol (29%) too low on average for eight exchanges on dissolved Al and Ga. Against nine etch rates of metals' oxides they are 44 (54%) too low, and order only 8 of 14 clear pairs rightly. Water's own path also runs in such a bath, so a barrier above water's doesn't mean that this etchant slows the step. In our own tests, three new searches in place of the one, with an earlier and less thorough way of following them up, moved 102 barriers by 4 kJ/mol (6%) on average, 13 of them by over 10, and by at most 26. Converging and vibrating the structures again in a triple-zeta basis on every atom moved 21 smaller cases' barriers by 1.2 kJ/mol (1.4%) on average, and by at most 4. The forces leave out the grid's response. Adding it, on a finer grid, moved 34 structures' free energies by 0.3 kJ/mol on average (0.4% of a typical barrier), and by at most 3.", "separate_reactants": {"about": "The zero of every level is the cluster alone at 1 mol/L, and the etchant together with its waters at 1 mol/L, each in the continuum. Its metal has taken up no more water there, so the other levels include any that it then binds.", "cluster": {"centre": "Zr6", "centre's_charge": 1.94, "centre's_neighbours": [{"atoms": "Zr6–N5", "group": "NH(Zr), which leaves", "length_ang": 2.007, "bond_order": 1.05, "charge": -1.04, "hydrogen_bonds_accepted": 0}, {"atoms": "Zr6–F7", "group": "F", "length_ang": 1.962, "bond_order": 0.72, "charge": -0.56, "hydrogen_bonds_accepted": 0, "angle_from_the_leaving_atom": 108}, {"atoms": "Zr6–F8", "group": "F", "length_ang": 1.952, "bond_order": 0.76, "charge": -0.55, "hydrogen_bonds_accepted": 0, "angle_from_the_leaving_atom": 108}, {"atoms": "Zr6–F9", "group": "F", "length_ang": 1.961, "bond_order": 0.72, "charge": -0.56, "hydrogen_bonds_accepted": 0, "angle_from_the_leaving_atom": 107}], "highest_filled_eV": -9.809, "lowest_empty_eV": 0.483}, "etchant_with_its_waters": {"molecules": "H₃O⁺ + 3 H₂O", "highest_filled_eV": -12.24, "imaginary_modes_counted_as_real_per_cm": ["30i"]}}, "mechanism": "hydrolysis, in which the metal's uptake of water isn't counted as a step of its own", "lowest_path_found": [{"point": "the reactants' complex", "molecules": "Zr₂H₁₃NO₇F₃⁺", "free_energy_at_25_C_kJ_per_mol": {"ωB97M-V": -190.0, "PBE0-D3(BJ)": -159.1, "r²SCAN-D4": -177.9, "LC-ωPBE-D3(BJ)": -189.6, "ωB97M-V in C-PCM": -232.4}, "energy_without_thermal_terms_by_ωB97M-V_kJ_per_mol": -272.2, "centre": "Zr6", "centre's_charge": 1.9, "centre's_neighbours": [{"atoms": "Zr6–N5", "group": "NH₂(Zr), which leaves", "length_ang": 2.275, "bond_order": 0.46, "charge": -0.98, "hydrogen_bonds_accepted": 0}, {"atoms": "Zr6–F7", "group": "F", "length_ang": 1.968, "bond_order": 0.73, "charge": -0.56, "hydrogen_bonds_accepted": 0, "angle_from_the_leaving_atom": 94}, {"atoms": "Zr6–F8", "group": "F", "length_ang": 1.968, "bond_order": 0.73, "charge": -0.55, "hydrogen_bonds_accepted": 0, "angle_from_the_leaving_atom": 92}, {"atoms": "Zr6–F9", "group": "F", "length_ang": 1.982, "bond_order": 0.7, "charge": -0.56, "hydrogen_bonds_accepted": 0, "angle_from_the_leaving_atom": 161}, {"atoms": "Zr6–O12", "group": "OH₂", "length_ang": 2.229, "bond_order": 0.38, "charge": -0.73, "hydrogen_bonds_accepted": 0, "angle_from_the_leaving_atom": 80}, {"atoms": "Zr6–O13", "group": "OH₂", "length_ang": 2.245, "bond_order": 0.36, "charge": -0.73, "hydrogen_bonds_accepted": 0, "angle_from_the_leaving_atom": 84}]}, {"point": "saddle 1", "what": "Between the two ends of its descents, Zr6–N5 breaks and H25 moves from O13 to O1.", "unstable_mode_per_cm": "49i", "that_mode_mostly_changes": ["N5–Zr6"], "free_energy_at_25_C_kJ_per_mol": {"ωB97M-V": -127.5, "PBE0-D3(BJ)": -98.8, "r²SCAN-D4": -117.8, "LC-ωPBE-D3(BJ)": -121.8, "ωB97M-V in C-PCM": -156.2}, "energy_without_thermal_terms_by_ωB97M-V_kJ_per_mol": -204.0, "centre": "Zr6", "centre's_charge": 1.87, "centre's_neighbours": [{"atoms": "Zr6–N5", "group": "NH₂(Zr), which leaves", "length_ang": 3.303, "bond_order": 0.06, "charge": -0.92, "hydrogen_bonds_accepted": 0}, {"atoms": "Zr6–F7", "group": "F", "length_ang": 1.998, "bond_order": 0.65, "charge": -0.6, "hydrogen_bonds_accepted": 0, "angle_from_the_leaving_atom": 80}, {"atoms": "Zr6–F8", "group": "F", "length_ang": 2.002, "bond_order": 0.64, "charge": -0.59, "hydrogen_bonds_accepted": 0, "angle_from_the_leaving_atom": 64}, {"atoms": "Zr6–F9", "group": "F", "length_ang": 2.053, "bond_order": 0.53, "charge": -0.59, "hydrogen_bonds_accepted": 1, "angle_from_the_leaving_atom": 80}, {"atoms": "Zr6–O10", "group": "OH", "length_ang": 1.968, "bond_order": 0.94, "charge": -0.83, "hydrogen_bonds_accepted": 0, "angle_from_the_leaving_atom": 170}, {"atoms": "Zr6–O13", "group": "OH", "length_ang": 2.078, "bond_order": 0.63, "charge": -0.84, "hydrogen_bonds_accepted": 1, "angle_from_the_leaving_atom": 80}], "other_changing_bonds": [{"atoms": "O1–H25", "length_ang": 1.056, "bond_order": 0.59}, {"atoms": "O13–H25", "length_ang": 1.431, "bond_order": 0.24}]}, {"point": "the products' complex", "molecules": "ZrH₅O₃F₃ + ZrH₈NO₄⁺", "free_energy_at_25_C_kJ_per_mol": {"ωB97M-V": -230.5, "PBE0-D3(BJ)": -210.4, "r²SCAN-D4": -226.1, "LC-ωPBE-D3(BJ)": -234.9, "ωB97M-V in C-PCM": -262.0}, "energy_without_thermal_terms_by_ωB97M-V_kJ_per_mol": -315.9, "centre": "Zr6", "centre's_charge": 1.88, "centre's_neighbours": [{"atoms": "Zr6–N5", "group": "NH₃(Zr), which leaves", "length_ang": 6.449, "bond_order": 0, "charge": -0.8, "hydrogen_bonds_accepted": 0}, {"atoms": "Zr6–F7", "group": "F", "length_ang": 2.006, "bond_order": 0.64, "charge": -0.6, "hydrogen_bonds_accepted": 0}, {"atoms": "Zr6–F8", "group": "F", "length_ang": 1.978, "bond_order": 0.7, "charge": -0.57, "hydrogen_bonds_accepted": 0}, {"atoms": "Zr6–F9", "group": "F", "length_ang": 1.976, "bond_order": 0.71, "charge": -0.57, "hydrogen_bonds_accepted": 0}, {"atoms": "Zr6–O10", "group": "OH₂", "length_ang": 2.25, "bond_order": 0.36, "charge": -0.72, "hydrogen_bonds_accepted": 0}, {"atoms": "Zr6–O12", "group": "OH", "length_ang": 2.071, "bond_order": 0.65, "charge": -0.84, "hydrogen_bonds_accepted": 1}, {"atoms": "Zr6–O13", "group": "OH₂", "length_ang": 2.232, "bond_order": 0.38, "charge": -0.71, "hydrogen_bonds_accepted": 0}]}], "barrier": {"at_25_C_kJ_per_mol": {"ωB97M-V": 62.5, "PBE0-D3(BJ)": 60.2, "r²SCAN-D4": 60.1, "LC-ωPBE-D3(BJ)": 67.8, "ωB97M-V in C-PCM": 76.3}, "range_over_the_methods_kJ_per_mol": 16.2, "that_range_as_percent_of_ωB97M-V's_barrier": 26, "by_ωB97M-V_it_runs": "from the reactants' complex to saddle 1", "its_parts_by_ωB97M-V_kJ_per_mol": {"energy_in_a_vacuum": 117.3, "the_continuum": -49.1, "zero_point_energy": -5.8, "thermal_enthalpy": -0.3, "minus_T_times_entropy": 0.3}, "the_same_rise_by_the_structures'_B3LYP-D4_kJ_per_mol": 57.9}, "rates": [{"celsius": 25, "barrier_by_ωB97M-V_kJ_per_mol": 62.5, "log10_of_the_rate_per_second_with_1_mol_per_L_of_etchant": {"ωB97M-V": 1.8, "PBE0-D3(BJ)": 2.2, "r²SCAN-D4": 2.3, "LC-ωPBE-D3(BJ)": 0.9, "ωB97M-V in C-PCM": -0.6}}, {"celsius": 80, "barrier_by_ωB97M-V_kJ_per_mol": 62.6, "log10_of_the_rate_per_second_with_1_mol_per_L_of_etchant": {"ωB97M-V": 3.6, "PBE0-D3(BJ)": 4.0, "r²SCAN-D4": 4.0, "LC-ωPBE-D3(BJ)": 2.8, "ωB97M-V in C-PCM": 1.6}}, {"celsius": 160, "barrier_by_ωB97M-V_kJ_per_mol": 62.7, "log10_of_the_rate_per_second_with_1_mol_per_L_of_etchant": {"ωB97M-V": 5.4, "PBE0-D3(BJ)": 5.7, "r²SCAN-D4": 5.7, "LC-ωPBE-D3(BJ)": 4.8, "ωB97M-V in C-PCM": 3.7}}], "net_reaction": {"about": "That bond's reaction with the neutral reagent, between separate molecules in the continuum with no explicit water, each at 1 mol/L but for water, which is pure. The form of [NH2][Zr]([OH])([OH])[OH] that is used has NH₃(Zr) and O(Zr) in place of the named form's NH₂(Zr) and OH(Zr), since none was found that is clearly lower by ωB97M-V. Against eight measured equilibria, ωB97M-V's net reactions are 28 kJ/mol (109%) too favourable for the four in which HF replaces a borate's OH, and 6 (47%) off on average for the rest.", "smiles": "O + [OH][Zr]([OH])([OH])[NH][Zr]([F])([F])[F] >> [NH2][Zr]([OH])([OH])[OH] + [OH][Zr]([F])([F])[F]", "free_energy_at_25_C_kJ_per_mol": {"ωB97M-V": -63.1, "PBE0-D3(BJ)": -61.6, "r²SCAN-D4": -67.0, "LC-ωPBE-D3(BJ)": -67.5, "CCSD(T)": -77.4, "ωB97M-V in C-PCM": -47.9}, "energy_without_thermal_terms_by_ωB97M-V_kJ_per_mol": -55.1}, "starts_in_the_search": 11806, "series": ["MF₃–NHM(OH)₃, in which what changes is the element M", "ZrF₃–NHZr(OH)₃ with each etchant"], "structures_ang": {"the separate cluster": ["O 0.910 1.630 2.292", "Zr 0.044 0.120 1.326", "O 1.282 -1.317 0.774", "O -1.541 -0.437 2.387", "N -0.583 0.780 -0.550", "Zr -0.047 -0.054 -2.295", "F 1.909 0.024 -2.418", "F -0.896 0.964 -3.727", "F -0.626 -1.928 -2.252", "H 1.824 1.933 2.192", "H 1.152 -2.274 0.700", "H -2.240 -1.053 2.127", "H -1.188 1.612 -0.557"], "the reactants' complex": ["O -0.735 -0.716 -1.545", "Zr 0.963 -0.776 -0.395", "O 0.264 -1.834 1.184", "O 2.914 -0.843 -0.063", "N 0.408 1.142 0.628", "Zr -1.587 1.719 1.557", "F -0.801 2.172 3.303", "F -1.462 3.554 0.856", "F -3.520 1.735 1.995", "O 1.390 -2.567 -1.767", "O 1.685 0.601 -2.129", "O -2.299 0.954 -0.412", "O -1.627 -0.420 2.234", "H -0.797 -0.735 -2.511", "H 0.837 -2.258 1.841", "H 3.733 -0.825 -0.575", "H 1.079 1.254 1.400", "H 0.819 -2.801 -2.516", "H 1.054 1.166 -2.603", "H -1.745 0.271 -0.937", "H 2.502 1.117 -2.035", "H 0.635 1.900 -0.026", "H -3.237 0.754 -0.551", "H 2.291 -2.852 -1.989", "H -1.853 -0.651 3.148", "H -0.911 -1.061 1.909"], "saddle 1": ["O 1.690 0.747 0.168", "Zr -0.019 0.358 1.418", "O 0.207 -1.754 0.617", "O -0.070 2.063 2.311", "N -1.478 0.620 0.014", "Zr -0.354 -0.090 -3.010", "F -1.264 1.654 -3.360", "F -2.120 -0.893 -2.514", "F 0.487 -1.635 -1.953", "O 0.022 -0.680 -4.849", "O 1.477 -0.556 2.922", "O -1.434 -0.693 2.834", "O 1.260 0.988 -2.267", "H 2.579 0.413 0.365", "H -0.438 -2.434 0.869", "H 0.327 -1.808 -0.370", "H -1.998 -0.109 -0.478", "H 1.623 -1.516 2.968", "H -0.063 2.859 2.853", "H -2.376 -0.457 2.837", "H 1.536 -0.221 3.832", "H -1.965 1.508 -0.119", "H -1.172 -0.838 3.759", "H 0.653 -0.302 -5.479", "H 1.565 0.848 -0.876", "H 1.326 1.928 -2.495"], "the products' complex": ["O 1.970 0.392 -0.636", "Zr 0.773 -1.450 -0.766", "O -0.595 -0.389 -1.765", "O 0.352 -1.504 1.183", "N -0.583 -3.328 -1.100", "Zr -0.884 2.681 1.223", "F -2.629 2.427 2.179", "F 0.021 3.641 2.695", "F -1.539 4.302 0.303", "O -0.058 0.865 2.265", "O 2.303 -2.501 -1.397", "O 0.685 2.499 -0.116", "O -1.867 1.182 -0.108", "H 1.476 1.277 -0.403", "H -0.598 -0.163 -2.707", "H 0.785 -2.098 1.815", "H -1.548 -3.175 -0.791", "H 0.583 0.957 2.988", "H 2.838 0.398 -0.203", "H 0.735 3.063 -0.902", "H 2.659 -2.627 -2.289", "H -0.633 -3.593 -2.089", "H -0.241 -4.154 -0.597", "H 0.081 -0.044 1.857", "H -1.402 0.609 -0.793", "H -2.685 0.732 0.155"]}, "run_times": ["search by a learned potential (OrbMol-v2) plus a model of solvation (26 atoms): 936 s on 32 vCPUs (AMD EPYC).", "convergence of saddles, with the descents to their ends, by B3LYP-D4 in C-PCM water, in PySCF, 3 runs (26 atoms): 416 to 1,244 s each on 16 vCPUs (AMD EPYC).", "relaxation of the lowest candidates by B3LYP-D4 in C-PCM water, in PySCF, 3 runs (26 atoms): 657 to 842 s each on 16 vCPUs (AMD EPYC, Intel Xeon).", "search by a learned potential (OrbMol-v2) plus a model of solvation, 7 runs (10 to 26 atoms): 28 to 888 s each on 16 vCPUs (AMD EPYC, Intel Xeon).", "vibrations by B3LYP-D4 in C-PCM water, in PySCF, 4 runs (26 atoms): 560 to 775 s each on 32 vCPUs (AMD EPYC, Intel Xeon).", "def2-TZVPD single points in PySCF, in four functionals in SMD water, and in ωB97M-V also in C-PCM and a vacuum, 5 runs (26 atoms): 840 to 1,077 s each on 8 vCPUs (AMD EPYC, Intel Xeon).", "relaxation of the lowest candidates by B3LYP-D4 in C-PCM water, in PySCF (13 atoms): 342 s on 8 vCPUs (AMD EPYC).", "vibrations by B3LYP-D4 in C-PCM water, in PySCF (13 atoms): 264 s on 16 vCPUs (AMD EPYC).", "relaxation of the lowest candidates by B3LYP-D4 in C-PCM water, in PySCF, 4 runs (3 to 13 atoms): 17 to 107 s each on 4 vCPUs (AMD EPYC).", "vibrations by B3LYP-D4 in C-PCM water, in PySCF, 4 runs (3 to 13 atoms): 7 to 149 s each on 4 vCPUs (AMD EPYC, Intel Xeon).", "search by a learned potential (OrbMol-v2) plus a model of solvation, 3 runs (3 to 10 atoms): 10 to 226 s each on 4 vCPUs (AMD EPYC).", "def2-TZVPD single points in PySCF, in four functionals in SMD water, and in ωB97M-V also in C-PCM and a vacuum, 5 runs (3 to 13 atoms): 18 to 357 s each on 4 vCPUs (AMD EPYC)."]}